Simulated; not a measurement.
{"material": "amorphous SiO₂/largely crystalline HfO₂ with an oxide layer of 50% Ba and 50% P", "family": "dipole layers between amorphous silica and largely crystalline hafnia", "design": {"dopant": "P", "codopant": "Ba", "share": 50}, "added_cations_1e14_per_cm2": {"Ba": 3.63, "P": 3.63}, "method": "Learned potentials made this structure. NEP89 quenched the two films, and PET-MAD relaxed them, and then, with every mass set to 25 u, melted the middle of the stack at 5000 K, held it at 3200 K for 4.5 ps, cooled it to 1400 K in 9 ps and then to 100 K, and relaxed it. r²SCAN at 500 eV (PAW, Γ point, dipole correction) then relaxed it for up to 12 steps, towards 0.12 eV/Å. Atoms tagged 0 stayed where the potentials put them, and those tagged 2 moved as one body. The undoped stacks' and crystalline oxides' values were calculated beforehand in the DFT code, with the same PAW files. A threshold shift is the vacuum step of a blank, which is the same stack with a layer of HfO₂, less this stack's. In trials with P alone, no chain of bonds joined the silica to the hafnia in 3 of 16 cells. The shift of such a cell is that of two separate faces with the oxide between them, and not of a bonded gate stack.", "check_against_measurements": "This method missed its check: for six elements, differences between mean shifts were 0.32 V off, where 0.25 was allowed and predicting no change gives 0.44. That supports a large change's direction, and not its size. The other quantities are unchecked. No measured shift was compared for Ba. No measured shift was compared for P.", "limits": "There is no silicon channel, gate metal or fixed charge, and the layer was put at the interface by hand. The potentials have no explicit long-range electrostatics. PET-MAD's energies favour large dipoles more than r²SCAN's do, so it probably exaggerates differences between layers. The slab's free faces can set its gap. The melt's height is fixed by an assumed volume for each oxide, which the added thickness mostly repeats.", "note": "This is one small glass. Its step scatters from glass to glass by 0.6 to 1.2 V, depending on the layer, so only the mean of many is a prediction. A state's shares are as the DFT code divides it among the atoms, and another division would give other shares.", "zero_of_the_shifts": "The blank only adds HfO₂ to HfO₂, which should shift nothing, yet its vacuum step lies 0.26 ± 0.05 V from that of the stack with no layer, for an unknown cause. So the zero of these shifts is unsure by about that much, and those from the blank were mostly more negative than the measured ones.", "threshold_shift_of_all_cells_V": {"mean": -0.84, "standard_error": 0.082, "cells": 128, "mean_from_the_stack_with_no_layer": -0.575}, "r2SCAN": {"vacuum_step_hafnia_less_silica_eV": 0.136, "slab_gap_eV": 4.233, "highest_filled_state_shares": {"Si": 0.0, "O": 0.95, "Hf": 0.05, "P": 0.0, "Ba": 0.0}, "lowest_empty_state_shares": {"Si": 0.26, "O": 0.71, "Hf": 0.0, "P": 0.01, "Ba": 0.02}, "threshold_shift_V": -2.218, "largest_force_left_eV_per_angstrom": 0.132, "dopants": {"Ba": {"effective_coordination_number": 4.64, "oxygen_bond_angstrom": 2.688, "share_of_its_oxygens_on_Si": 0.28, "share_of_its_oxygens_on_Hf": 0.72}, "P": {"effective_coordination_number": 3.9, "oxygen_bond_angstrom": 1.538, "share_of_its_oxygens_on_Si": 0.56, "share_of_its_oxygens_on_Hf": 0.19}}, "Si_O_Si_bridges": 42, "oxygens_on_one_Si": 13, "O_O_bonds": 0}, "structure_from_the_learned_potentials": {"cell_angstrom": [10.5, 10.5, 30.0], "elements": "Si Si Si O O Si O Si O O O O O Si O Si O Si O O O Si O O Si O O O O O Si Si Si O Si Si O Si O O O O Si O Si O O O O O Si Si O O O Si Si O O O Si O O Si O O O O O O O O Hf O O O Hf O O O O O O O O O O O Hf Hf O O O O Hf O Hf Hf Hf Hf Hf O O O O Hf O Hf O Hf Hf O O O O Hf O O Hf O Hf Hf Hf O O Hf Hf O Hf Hf O O O O Hf O O O O O O O O O P Ba O O O P P O O P O O O O O O O Ba O O Ba Ba", "tags": "1000001001111010101000100000111111001100000110100011111111101111011010001222122122122221111112211121212112121222112111222112211122122121112212211111111111111111111111", "positions_angstrom": [[3.011, 5.499, 11.351], [4.351, 6.326, 8.814], [2.448, 8.462, 7.965], [2.838, 4.144, 6.125], [7.627, 9.33, 5.267], [5.653, 1.527, 7.715], [5.254, 0.655, 8.996], [7.677, 0.293, 5.962], [6.146, 0.677, 6.395], [0.137, 4.676, 12.368], [3.702, 8.626, 13.193], [4.086, 6.222, 10.414], [1.991, 6.578, 11.981], [7.079, 5.138, 6.068], [6.018, 9.635, 13.11], [1.261, 4.443, 6.375], [2.144, 2.378, 9.122], [0.442, 7.311, 6.316], [4.829, 9.111, 10.651], [1.574, 8.473, 6.582], [0.241, 3.421, 5.574], [9.214, 2.897, 5.89], [0.161, 0.588, 14.157], [8.537, 1.519, 5.231], [8.112, 7.9, 5.898], [5.745, 7.101, 8.656], [7.882, 7.853, 7.518], [10.353, 6.924, 7.767], [10.387, 3.374, 10.192], [0.866, 0.265, 9.692], [0.045, 7.596, 9.246], [9.898, 10.333, 10.162], [7.331, 7.158, 11.515], [10.369, 6.51, 10.436], [7.291, 6.694, 8.508], [4.309, 4.074, 6.804], [8.24, 8.213, 14.131], [4.933, 8.691, 12.236], [3.362, 9.729, 8.313], [4.557, 2.524, 7.116], [8.149, 4.062, 5.506], [8.451, 0.153, 7.38], [8.473, 1.536, 8.248], [9.581, 8.867, 9.583], [4.179, 10.2, 9.66], [7.405, 5.312, 7.659], [1.535, 8.201, 9.284], [3.285, 7.091, 7.88], [7.002, 2.208, 8.318], [9.685, 7.836, 5.463], [7.592, 9.37, 13.134], [0.194, 3.158, 11.796], [7.736, 6.581, 10.065], [2.546, 5.546, 14.694], [1.434, 2.072, 11.669], [1.921, 1.309, 10.31], [4.642, 3.491, 16.321], [8.879, 1.0, 9.732], [4.066, 3.501, 14.723], [4.376, 4.826, 8.238], [0.434, 6.212, 11.921], [5.819, 7.262, 12.091], [2.132, 4.605, 10.357], [1.256, 3.708, 9.357], [0.984, 4.418, 7.995], [3.263, 0.547, 10.694], [7.112, 9.417, 16.127], [9.368, 2.627, 7.488], [10.26, 7.215, 13.038], [7.318, 6.586, 5.333], [1.026, 5.926, 5.737], [5.529, 4.662, 5.878], [0.927, 9.906, 20.653], [3.842, 6.399, 22.946], [6.329, 1.152, 24.706], [3.842, 9.898, 22.948], [6.426, 2.718, 20.536], [6.371, 6.399, 22.749], [1.124, 6.395, 22.77], [5.305, 4.712, 21.07], [6.328, 4.65, 24.703], [3.529, 1.145, 24.766], [5.889, 3.708, 18.823], [8.769, 8.146, 24.769], [1.083, 4.645, 24.726], [6.329, 8.155, 24.699], [9.098, 2.892, 22.954], [3.816, 4.567, 17.196], [6.221, 9.954, 20.412], [3.808, 7.979, 18.929], [5.201, 1.112, 21.147], [0.332, 3.089, 19.081], [5.051, 8.115, 20.984], [6.371, 9.906, 22.745], [2.38, 6.396, 24.349], [7.173, 8.758, 18.574], [1.365, 6.366, 20.638], [9.447, 4.516, 19.484], [10.216, 1.143, 23.249], [6.905, 5.044, 17.654], [7.622, 9.897, 24.334], [2.63, 6.219, 18.982], [1.125, 9.897, 22.768], [4.65, 9.916, 18.988], [0.006, 4.79, 21.19], [2.38, 2.894, 24.349], [3.287, 8.069, 17.067], [10.213, 4.643, 23.252], [7.276, 1.002, 19.7], [7.621, 6.396, 24.336], [2.38, 9.896, 24.35], [9.098, 9.894, 22.952], [10.399, 8.017, 21.154], [3.248, 2.792, 19.278], [6.373, 2.895, 22.746], [1.532, 2.692, 20.598], [2.49, 4.595, 20.842], [10.455, 6.388, 19.115], [7.621, 2.893, 24.335], [3.529, 8.146, 24.765], [4.96, 4.648, 23.23], [3.936, 4.67, 19.318], [6.382, 6.595, 20.686], [1.126, 2.89, 22.767], [3.844, 2.897, 22.95], [9.069, 7.983, 19.49], [3.452, 0.997, 18.344], [8.062, 6.194, 12.659], [4.959, 8.15, 23.227], [4.961, 1.148, 23.229], [2.274, 0.751, 20.068], [1.085, 8.147, 24.726], [8.767, 4.643, 24.767], [2.278, 8.347, 20.235], [10.214, 8.146, 23.251], [8.154, 3.544, 20.548], [0.058, 1.207, 21.185], [5.236, 6.402, 18.959], [1.085, 1.148, 24.726], [8.771, 1.142, 24.768], [4.47, 1.948, 16.768], [9.099, 6.395, 22.957], [3.528, 4.647, 24.764], [2.046, 0.59, 17.146], [7.515, 8.35, 17.089], [1.038, 6.549, 16.721], [8.27, 0.32, 13.422], [10.078, 9.695, 19.194], [6.816, 6.976, 16.768], [9.717, 0.769, 13.045], [2.866, 4.232, 14.026], [9.193, 6.025, 14.993], [7.881, 6.073, 19.395], [8.938, 6.841, 13.81], [8.619, 4.144, 17.639], [6.126, 4.107, 16.085], [9.03, 8.017, 17.28], [1.767, 3.224, 13.914], [10.043, 10.365, 11.812], [3.551, 4.585, 12.591], [9.542, 2.252, 12.561], [9.278, 1.231, 17.904], [7.927, 8.674, 11.684], [7.622, 8.287, 20.899], [4.668, 7.136, 15.195], [2.729, 0.738, 14.766]]}, "structure_after_r2SCAN": {"cell_angstrom": [10.5, 10.5, 30.0], "elements": "Si Si Si O O Si O Si O O O O O Si O Si O Si O O O Si O O Si O O O O O Si Si Si O Si Si O Si O O O O Si O Si O O O O O Si Si O O O Si Si O O O Si O O Si O O O O O O O O Hf O O O Hf O O O O O O O O O O O Hf Hf O O O O Hf O Hf Hf Hf Hf Hf O O O O Hf O Hf O Hf Hf O O O O Hf O O Hf O Hf Hf Hf O O Hf Hf O Hf Hf O O O O Hf O O O O O O O O O P Ba O O O P P O O P O O O O O O O Ba O O Ba Ba", "tags": "1000001001111010101000100000111111001100000110100011111111101111011010001222122122122221111112211121212112121222112111222112211122122121112212211111111111111111111111", "positions_angstrom": [[2.969, 5.592, 11.318], [4.351, 6.326, 8.814], [2.448, 8.462, 7.965], [2.838, 4.144, 6.125], [7.627, 9.33, 5.267], [5.653, 1.527, 7.715], [5.292, 0.62, 8.972], [7.677, 0.293, 5.962], [6.146, 0.677, 6.395], [0.02, 4.793, 12.305], [3.698, 8.658, 13.146], [4.1, 6.269, 10.416], [1.942, 6.67, 11.92], [7.079, 5.138, 6.068], [6.019, 9.713, 13.04], [1.261, 4.443, 6.375], [2.201, 2.419, 9.112], [0.442, 7.311, 6.316], [4.866, 9.09, 10.616], [1.574, 8.473, 6.582], [0.241, 3.421, 5.574], [9.214, 2.897, 5.89], [0.259, 0.452, 14.121], [8.537, 1.519, 5.231], [8.112, 7.9, 5.898], [5.745, 7.101, 8.656], [7.882, 7.853, 7.518], [10.353, 6.924, 7.767], [10.518, 3.346, 10.339], [0.882, 0.3, 9.592], [0.031, 7.646, 9.228], [9.932, 10.38, 10.128], [7.327, 7.189, 11.515], [10.314, 6.6, 10.423], [7.291, 6.694, 8.508], [4.309, 4.074, 6.804], [8.188, 8.228, 14.133], [4.954, 8.724, 12.216], [3.362, 9.729, 8.313], [4.557, 2.524, 7.116], [8.149, 4.062, 5.506], [8.451, 0.153, 7.38], [8.473, 1.536, 8.248], [9.582, 8.933, 9.514], [4.208, 10.177, 9.64], [7.405, 5.312, 7.659], [1.534, 8.211, 9.275], [3.285, 7.091, 7.88], [7.002, 2.208, 8.318], [9.685, 7.836, 5.463], [7.587, 9.41, 13.137], [0.417, 3.19, 12.021], [7.718, 6.599, 10.064], [2.169, 5.552, 14.568], [1.523, 1.963, 11.654], [1.953, 1.305, 10.26], [4.193, 3.677, 16.329], [8.885, 1.033, 9.726], [3.529, 3.417, 14.754], [4.376, 4.826, 8.238], [0.372, 6.294, 11.906], [5.818, 7.289, 12.104], [2.169, 4.684, 10.296], [1.264, 3.718, 9.387], [0.984, 4.418, 7.995], [3.289, 0.522, 10.638], [6.979, 9.657, 15.925], [9.368, 2.627, 7.488], [10.222, 7.298, 13.043], [7.318, 6.586, 5.333], [1.026, 5.926, 5.737], [5.529, 4.662, 5.878], [0.572, 10.14, 20.55], [3.475, 6.624, 22.837], [5.962, 1.377, 24.596], [3.475, 10.123, 22.839], [6.048, 2.964, 20.446], [6.004, 6.624, 22.64], [0.757, 6.62, 22.66], [4.951, 4.937, 20.958], [5.961, 4.875, 24.594], [3.162, 1.37, 24.657], [5.5, 3.952, 18.701], [8.402, 8.371, 24.66], [0.716, 4.87, 24.617], [5.962, 8.38, 24.59], [8.731, 3.117, 22.845], [3.235, 4.688, 17.14], [5.886, 10.177, 20.342], [3.468, 8.194, 18.792], [4.824, 1.335, 21.02], [-0.014, 3.322, 18.953], [4.689, 8.321, 20.866], [6.004, 10.13, 22.636], [2.014, 6.621, 24.24], [6.927, 9.037, 18.375], [0.998, 6.61, 20.542], [9.095, 4.727, 19.363], [9.849, 1.368, 23.14], [6.534, 5.313, 17.588], [7.255, 10.122, 24.224], [2.29, 6.464, 18.901], [0.758, 10.122, 22.659], [4.37, 10.089, 18.894], [-0.369, 5.004, 21.069], [2.013, 3.119, 24.24], [3.039, 8.232, 16.888], [9.846, 4.868, 23.142], [6.9, 1.231, 19.616], [7.254, 6.621, 24.227], [2.013, 10.121, 24.24], [8.731, 10.119, 22.843], [10.037, 8.241, 21.034], [2.897, 3.026, 19.277], [6.006, 3.12, 22.637], [1.152, 2.932, 20.517], [2.123, 4.855, 20.772], [10.109, 6.591, 19.003], [7.254, 3.118, 24.226], [3.162, 8.371, 24.656], [4.593, 4.873, 23.121], [3.552, 4.895, 19.26], [6.026, 6.827, 20.585], [0.759, 3.115, 22.658], [3.477, 3.122, 22.841], [8.747, 8.209, 19.346], [3.201, 1.209, 18.411], [8.052, 6.215, 12.645], [4.592, 8.375, 23.118], [4.594, 1.373, 23.12], [1.95, 0.987, 20.062], [0.718, 8.372, 24.617], [8.4, 4.868, 24.658], [1.915, 8.594, 20.078], [9.847, 8.371, 23.142], [7.792, 3.741, 20.407], [-0.321, 1.439, 21.058], [4.905, 6.619, 18.812], [0.718, 1.372, 24.617], [8.404, 1.367, 24.659], [4.257, 2.153, 16.834], [8.732, 6.62, 22.848], [3.161, 4.872, 24.655], [1.915, 0.634, 17.179], [7.296, 8.586, 16.915], [0.803, 6.633, 16.668], [8.342, 0.324, 13.392], [9.73, 9.926, 19.082], [6.551, 7.229, 16.61], [9.811, 0.741, 13.033], [2.574, 4.283, 13.896], [9.148, 6.042, 14.973], [7.523, 6.288, 19.285], [8.904, 6.872, 13.797], [8.2, 4.343, 17.531], [5.533, 4.548, 15.985], [8.785, 8.188, 17.144], [1.448, 3.329, 13.52], [10.09, 10.372, 11.761], [3.451, 4.664, 12.598], [9.677, 2.241, 12.648], [8.797, 1.449, 17.872], [7.932, 8.698, 11.685], [7.26, 8.51, 20.741], [4.401, 7.07, 15.12], [2.779, 0.45, 14.913]]}, "run_times": ["melt and quench of 2 cells with the learned potential PET-MAD, 64 runs (166 atoms): 2,567 to 7,205 s each on 4 vCPUs (AMD EPYC, Intel Xeon).", "r²SCAN relaxation, 128 runs (166 atoms): 124 to 1,775 s each on 16 vCPUs (AMD EPYC, Intel Xeon).", "HSE06 single point, 4 runs (166 atoms): 391 to 830 s each on 16 vCPUs (AMD EPYC)."]}